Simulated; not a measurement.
{"formula": "Cs7O", "space_group": "P-6m2", "property": "Bader charges", "method": {"name": "r²SCAN, with Bader's analysis of the density", "program": "our DFT code", "known_error": "In our tests on over 100 crystals, our DFT code's and VASP's mean charges of an element differed by 0.01 e in the median, and by about 0.3 e at most, in perchlorates, where our DFT code's match a calculation with all the electrons."}, "notes": ["Sites are numbered by element in the order of the structure's list, and are given only where an element's atoms differ by 0.05 e or more.", "A Bader charge is not an oxidation state: in a salt it's usually smaller, and in an alloy it also counts how the atoms share the space.", "Our own script averages the atoms' charges, and gives any maximum of the density on a bond between two like atoms of a non-metal or metalloid to those atoms.", "Electrons between the atoms, as in an electride, count as an atom's unless the density has a maximum there."], "caution": "The crystal's structure or ground state is in some doubt; see the notes after the results.", "structure": {"cell": {"a": 16.664, "c": 9.376}, "sites": [["Cs", "1a", 0, 0, 0], ["Cs", "2h", "1/3", "2/3", 0.1998], ["Cs", "3j", 0.4469, 0.5531, 0], ["Cs", "3j", 0.7846, 0.2154, 0], ["Cs", "3k", 0.552, 0.448, 0.5], ["Cs", "3k", 0.8878, 0.1122, 0.5], ["Cs", "6n", 0.1897, 0.8103, 0.2163], ["O", "3j", 0.2534, 0.7466, 0]], "relaxed_in": "r²SCAN", "starting_structure": "a measured one from the Crystallography Open Database"}, "values": {"mean_charges_e": {"Cs": 0.21, "O": -1.45}, "charges_of_unlike_sites_e": {"Cs1": 0.1, "Cs2": 0.65, "Cs3": 0.6, "Cs4": -0.16, "Cs5": -0.39, "Cs6": -0.03, "Cs7": 0.49}, "mean_basin_volumes_Å3": {"Cs": 104.2, "O": 20.0}}, "ground_state": {"method": "r²SCAN", "program": "our DFT code", "energy_above_hull_meV_per_atom": 0, "magnetic_order": "none"}, "notes_on_the_results": {"notes": ["The remaining notes are on the crystal's structure and ground state.", "Its volume ends 8% larger than in the measured structure from which it began, which is beyond the usual error."]}, "run_times": {"this_property": ["Our DFT code, r²SCAN single point with Bader charges (24 atoms, 54 k-points): 51 s on 16 vCPUs (AMD EPYC)."]}}